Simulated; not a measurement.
{"formula": "K2CrBr6", "space_group": "Fm-3m", "property": "relaxed structure and formation energy", "method": {"name": "r²SCAN+U+rVV10 (U = 1 eV on Cr)", "program": "dft", "known_error": "On oxides and halides with a U in our tests, it missed measured formation enthalpies by 0.03 eV per atom and volumes by 2% on average. Its competing phases and elements may have used any of our builds. Put on one zero, their energies agreed within 0.13 meV per atom in nine of ten, but about one magnetic run in fifty ended in another state."}, "notes": ["A learned potential took the relaxation's first steps, and DFT finished it. No distortion of lower symmetry was looked for, except any that an order of spins or orbitals brings, so the crystal may be unstable against one.", "The hull is built from a list of measured and predicted phases of these elements, in the same method. Most of those were relaxed by a learned potential and then loosely by DFT, which in a few left the potential's cell as it was.", "The energies of the metals with a U, and of O₂, F₂ and Cl₂, each have a shift that is fitted to measured formation enthalpies.", "The states at the Fermi level are averaged over about 0.1 eV.", "The formation energy is relative to bcc K, Cr's fitted energy and solid Br₂.", "Our list of phases has no other structure of this formula, so none was compared.", "r²SCAN+U+rVV10 can choose the wrong magnetic order, or give one to a crystal that really has none."], "caution": "Some of these results are doubtful; see the notes after them.", "structure": {"cell": {"a": 10.16}, "sites": [["K", "8c", 0.25, 0.25, 0.25], ["Cr", "4a", 0, 0, 0], ["Br", "24e", 0.2452, 0, 0]], "relaxed_in": "r²SCAN+U+rVV10 (U = 1 eV on Cr)", "before_relaxation": {"source": "a calculated one from the Alexandria database", "space_group": "Fm-3m", "cell": {"a": 10.428}, "sites": [["K", "8c", 0.25, 0.25, 0.25], ["Cr", "4a", 0, 0, 0], ["Br", "24e", 0.2383, 0, 0]]}}, "values": {"formation_energy_eV_per_atom": -1.279, "energy_above_hull_meV_per_atom": 57, "band_gap_eV": 0.0, "states_at_fermi_level_per_eV_per_atom": 0.75, "unenhanced_sommerfeld_coefficient_mJ_per_K2_per_mol_of_atoms": 1.77, "density_g_per_cm3": 3.86, "volume_Å3_per_atom": 29.13, "magnetic_order": "antiferromagnetic", "kind_of_order_is_decided_in_this_method": false, "net_moment_μB_per_formula_unit": 0.0, "dimensions_of_bonding": 3, "is_polar": false, "nearest_neighbours_Å": {"Cr–Br": 2.49, "K–Br": 3.59}, "neighbours": {"K": "12 Br at 3.59 Å [KBr₁₂ cuboctahedron]", "Cr": "6 Br at 2.49 Å [CrBr₆ octahedron]", "Br": "1 Cr at 2.49 Å and 4 K at 3.59 Å"}, "lowest_mixture_of_other_formulas": [{"formula": "K3Cr2Br9", "space_group": "P6_3/mmc", "share_of_atoms": 0.778, "formation_energy_eV_per_atom": -1.422, "structure_is_by_analogy": true}, {"formula": "KBr3", "space_group": "Pnma", "share_of_atoms": 0.222, "formation_energy_eV_per_atom": -1.036, "structure_is_by_analogy": true}], "energy_above_that_mixture_meV_per_atom": 57}, "notes_on_the_results": {"notes": ["The magnetic order is undecided, since the lowest states are too close to rank with confidence.", "Occupations of the d shells' natural orbitals, out of 1 for each spin, with U = 1 eV on Cr: Cr, majority 0.99 × 3, 0.43, 0.42 and minority 0.27 × 2, 0.08 × 3.", "The electrons with a U may settle in several states, and this is the lowest that a search found in this cell.", "The crystal comes out as a metal with its U, which suits insulators: a U favours moments, and an order of charges or orbitals that would open a gap can be missed."]}, "run_times": {"relaxation_and_ground_state": ["The learned potential PET-OMat, first guess at the structure, which DFT may not use (9 atoms): 8 s on 4 vCPUs (Intel Xeon).", "r²SCAN+U+rVV10 single point, 21 runs (spin-polarised): from 11 s (9 atoms, 4×4×4 k-mesh) to 32 s (18 atoms, 36 k-points, light settings) on 4 vCPUs (Intel Xeon), summing to 6.7 min.", "r²SCAN+U+rVV10 single point, 4 runs (spin-polarised): from 9 s (9 atoms, 432 k-points) to 21 s (18 atoms, 216 k-points) on 16 vCPUs (Intel Xeon), summing to 51 s.", "r²SCAN+U+rVV10 search for the lowest filling of the orbitals, 2 runs (spin-polarised, light settings): 17 s (9 atoms, 2×2×2 k-mesh) and 35 s (18 atoms, 4 k-points) on 4 vCPUs (Intel Xeon).", "r²SCAN+U+rVV10 relaxation (9 atoms, 5×5×5 k-mesh, spin-polarised, 5 steps): 9 s on 16 vCPUs (Intel Xeon).", "r²SCAN+U+rVV10 single point (9 atoms, 4×4×4 k-mesh, light settings): 9 s on 4 vCPUs (Intel Xeon).", "r²SCAN+U+rVV10 single point with band energies (18 atoms, 216 k-points, bands at 66 k-points, spin-polarised): 37 s on 16 vCPUs (Intel Xeon).", "Together these used 57 vCPU-minutes."]}}